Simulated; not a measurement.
{"formula": "C14H16MnN2O6", "space_group": "P2_1/c", "property": "Bader charges", "method": {"name": "r²SCAN+rVV10, with Bader's analysis of the density", "program": "our DFT code", "known_error": "In our tests on over 100 crystals, our DFT code's and VASP's mean charges of an element differed by 0.01 e in the median, and by about 0.3 e at most, in perchlorates, where our DFT code's match a calculation with all the electrons."}, "notes": ["Sites are numbered by element in the order of the structure's list, and are given only where an element's atoms differ by 0.05 e or more.", "A Bader charge is not an oxidation state: in a salt it's usually smaller, and in an alloy it also counts how the atoms share the space.", "Our own script averages the atoms' charges, and gives any maximum of the density on a bond between two like atoms of a non-metal or metalloid to those atoms.", "The remaining notes are on the crystal's structure and ground state.", "Without a U, the gap in r²SCAN+rVV10 of a compound with moments on an open d shell can be several times too narrow.", "r²SCAN+rVV10 can choose the wrong magnetic order, or give one to a crystal that really has none."], "caution": "The crystal's structure or ground state is in some doubt; see the notes after the results.", "structure": {"cell": {"a": 9.916, "b": 10.128, "c": 6.993, "beta": 103.08}, "sites": [["N", "4e", 0.1586, 0.1596, 0.0854], ["H", "4e", 0.0162, 0.2038, 0.6355], ["H", "4e", 0.1754, 0.7252, 0.6237], ["H", "4e", 0.1856, 0.6246, 0.8], ["H", "4e", 0.3149, 0.0363, 0.0483], ["H", "4e", 0.4047, 0.0485, 0.5691], ["H", "4e", 0.412, 0.6663, 0.3187], ["H", "4e", 0.4181, 0.7046, 0.9881], ["H", "4e", 0.4731, 0.6357, 0.5717], ["Mn", "2a", 0, 0, 0], ["C", "4e", 0.1197, 0.217, 0.6124], ["C", "4e", 0.1566, 0.5278, 0.1362], ["C", "4e", 0.2055, 0.1091, 0.6076], ["C", "4e", 0.2879, 0.1389, 0.0646], ["C", "4e", 0.3373, 0.1319, 0.5767], ["C", "4e", 0.3831, 0.2395, 0.0616], ["C", "4e", 0.4728, 0.7079, 0.4556], ["O", "4e", 0.0671, 0.5433, 0.2359], ["O", "4e", 0.1629, 0.6313, 0.6565], ["O", "4e", 0.2101, 0.6209, 0.0581]], "relaxed_in": "r²SCAN+rVV10", "starting_structure": "a measured one from the Crystallography Open Database"}, "values": {"mean_charges_e": {"N": -1.36, "H": 0.21, "Mn": 1.6, "C": 0.4, "O": -1.29}, "charges_of_unlike_sites_e": {"H1": 0.11, "H2": 0.64, "H3": 0.63, "H4": 0.08, "H5": 0.06, "H6": 0.06, "H7": 0.05, "H8": 0.02, "C1": 0.57, "C2": 1.75, "C3": -0.01, "C4": 0.53, "C5": -0.04, "C6": 0.01, "C7": -0.03}, "mean_basin_volumes_Å3": {"N": 13.1, "H": 5.2, "Mn": 10.0, "C": 8.8, "O": 16.3}}, "ground_state": {"method": "r²SCAN+rVV10", "program": "our DFT code", "energy_above_hull_meV_per_atom": 142, "magnetic_order": "ferromagnetic", "kind_of_order_is_decided_in_this_method": false}, "notes_on_the_results": {"notes": ["The remaining notes are on the crystal's structure and ground state.", "Its volume ends 5% smaller than in the measured structure from which it began. The calculation leaves out thermal and zero-point expansion.", "The magnetic order is undecided, since the lowest states are too close to rank with confidence."]}, "run_times": {"this_property": ["Our DFT code, r²SCAN+rVV10 single point with Bader charges (78 atoms, 60 k-points, spin-polarised): 1.9 min on 16 vCPUs (AMD EPYC)."]}}